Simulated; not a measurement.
{"material": "amorphous SiO₂/largely crystalline HfO₂ with an oxide layer of 50% B and 50% Y", "family": "dipole layers between amorphous silica and largely crystalline hafnia", "design": {"dopant": "B", "codopant": "Y", "share": 50}, "added_cations_1e14_per_cm2": {"B": 3.63, "Y": 3.63}, "method": "Learned potentials made this structure. NEP89 quenched the two films, and PET-MAD relaxed them, and then, with every mass set to 25 u, melted the middle of the stack at 5000 K, held it at 3200 K for 4.5 ps, cooled it to 1400 K in 9 ps and then to 100 K, and relaxed it. r²SCAN at 500 eV (PAW, Γ point, dipole correction) then relaxed it for up to 12 steps, towards 0.12 eV/Å. Atoms tagged 0 stayed where the potentials put them, and those tagged 2 moved as one body. The undoped stacks' and crystalline oxides' values were calculated beforehand in the DFT code, with the same PAW files. A threshold shift is the vacuum step of a blank, which is the same stack with a layer of HfO₂, less this stack's.", "check_against_measurements": "This method missed its check: for six elements, differences between mean shifts were 0.32 V off, where 0.25 was allowed and predicting no change gives 0.44. That supports a large change's direction, and not its size. The other quantities are unchecked. No measured shift was compared for B. Measured with Y alone, in other stacks: −0.14 V for 0.1 nm of its oxide, and −0.22 V for 0.7 nm (Zheng et al., IEEE Transactions on Electron Devices, 2022).", "limits": "There is no silicon channel, gate metal or fixed charge, and the layer was put at the interface by hand. The potentials have no explicit long-range electrostatics. PET-MAD's energies favour large dipoles more than r²SCAN's do, so it probably exaggerates differences between layers. The slab's free faces can set its gap. The melt's height is fixed by an assumed volume for each oxide, which the added thickness mostly repeats.", "note": "This is one small glass. Its step scatters from glass to glass by 0.6 to 1.2 V, depending on the layer, so only the mean of many is a prediction. A state's shares are as the DFT code divides it among the atoms, and another division would give other shares.", "zero_of_the_shifts": "The blank only adds HfO₂ to HfO₂, which should shift nothing, yet its vacuum step lies 0.26 ± 0.05 V from that of the stack with no layer, for an unknown cause. So the zero of these shifts is unsure by about that much, and those from the blank were mostly more negative than the measured ones. This layer's mean shift is negative from the blank and positive from the stack with no layer, so the calculation doesn't show which way it moves a threshold.", "threshold_shift_of_all_cells_V": {"mean": -0.194, "standard_error": 0.08, "cells": 128, "mean_from_the_stack_with_no_layer": 0.071}, "r2SCAN": {"vacuum_step_hafnia_less_silica_eV": -2.292, "slab_gap_eV": 3.632, "highest_filled_state_shares": {"Si": 0.02, "O": 0.94, "Hf": 0.0, "B": 0.01, "Y": 0.03}, "lowest_empty_state_shares": {"Si": 0.0, "O": 0.4, "Hf": 0.6, "B": 0.0, "Y": 0.0}, "threshold_shift_V": 0.819, "largest_force_left_eV_per_angstrom": 0.446, "dopants": {"B": {"effective_coordination_number": 2.98, "oxygen_bond_angstrom": 1.376, "share_of_its_oxygens_on_Si": 0.18, "share_of_its_oxygens_on_Hf": 0.45}, "Y": {"effective_coordination_number": 5.43, "oxygen_bond_angstrom": 2.277, "share_of_its_oxygens_on_Si": 0.26, "share_of_its_oxygens_on_Hf": 0.58}}, "Si_O_Si_bridges": 45, "oxygens_on_one_Si": 6, "O_O_bonds": 0}, "structure_from_the_learned_potentials": {"cell_angstrom": [10.5, 10.5, 29.0], "elements": "Si Si O O O O O Si O O Si O O O Si O O O Si O O Si Si O O O O Si O O O O Si O Si O Si O Si O O O O O Si O Si Si Si O O Si Si O O O O O O Si O O O O O Si O Si Si O Si O O O O Hf O Hf Hf Hf O O O O O O Hf Hf Hf O O O Hf Hf Hf O O O O O Hf O O O O Hf Hf O O Hf O Hf O O O Hf Hf O O O Hf Hf O O Hf O Hf Hf O Hf O Hf O O O O O O O O O O O O O B B Y O O O O B Y O Y O O B Y O O O O", "tags": "00011101010000001100100100011011000111101101111110000000010110110001011022212212211211211212211211212222111122221212121212111122212211111111222211111111111111111111", "positions_angstrom": [[7.484, 8.54, 6.27], [7.099, 0.85, 6.258], [1.597, 6.34, 5.927], [5.281, 0.703, 12.249], [5.494, 4.888, 12.131], [8.682, 10.195, 11.974], [4.735, 9.194, 8.936], [1.962, 9.309, 11.713], [6.748, 2.186, 5.392], [9.89, 1.94, 11.272], [2.865, 2.581, 6.395], [6.34, 3.605, 7.502], [8.898, 7.745, 6.316], [1.711, 3.65, 5.958], [1.023, 4.974, 6.569], [5.766, 0.5, 7.158], [3.291, 3.606, 12.848], [8.164, 4.806, 12.282], [5.43, 6.338, 6.033], [4.28, 2.982, 5.755], [6.656, 2.666, 11.21], [6.027, 9.98, 8.408], [9.657, 0.68, 8.088], [0.997, 7.431, 17.887], [5.428, 6.012, 7.648], [2.886, 7.628, 7.884], [1.308, 4.886, 8.171], [3.899, 4.662, 11.817], [1.206, 6.509, 10.396], [9.919, 5.189, 6.377], [6.446, 0.387, 9.736], [1.409, 7.972, 12.566], [6.574, 5.019, 8.285], [10.076, 2.051, 8.883], [5.82, 3.424, 5.962], [1.709, 2.704, 10.245], [5.698, 1.369, 10.836], [3.896, 1.498, 14.53], [1.494, 6.437, 11.977], [6.456, 7.503, 5.604], [4.279, 1.764, 10.124], [10.15, 4.45, 9.997], [7.07, 8.876, 7.818], [3.045, 6.021, 12.144], [6.835, 4.29, 11.412], [6.738, 4.865, 9.876], [9.417, 5.125, 13.381], [4.212, 0.273, 13.422], [9.778, 0.305, 10.966], [3.097, 2.569, 7.994], [2.08, 8.963, 5.798], [1.762, 10.338, 6.629], [2.645, 7.499, 6.28], [8.332, 1.097, 7.278], [2.472, 10.2, 8.072], [7.482, 9.965, 5.458], [10.321, 6.966, 8.328], [2.695, 8.792, 10.352], [4.007, 6.961, 5.59], [0.445, 5.711, 9.264], [2.878, 10.2, 12.681], [2.395, 1.121, 5.874], [9.402, 10.289, 9.428], [3.728, 4.265, 10.219], [0.201, 0.15, 6.958], [9.241, 6.435, 7.207], [7.943, 5.784, 7.898], [0.104, 2.868, 10.135], [3.154, 8.936, 8.806], [0.737, 10.188, 11.212], [3.192, 2.838, 9.607], [5.884, 4.93, 5.306], [5.444, 4.1, 21.678], [5.446, 7.6, 21.671], [7.972, 0.607, 21.872], [10.357, 7.536, 19.578], [7.969, 7.605, 21.869], [4.188, 0.6, 23.255], [5.216, 0.571, 19.565], [9.437, 4.103, 23.267], [2.718, 7.597, 21.862], [3.585, 7.635, 17.942], [4.044, 9.39, 19.681], [0.197, 0.613, 21.674], [1.434, 3.987, 18.118], [9.233, 5.792, 19.901], [4.189, 4.098, 23.261], [8.082, 2.194, 17.823], [2.478, 9.337, 18.075], [5.478, 2.352, 23.635], [8.812, 4.176, 18.009], [0.193, 4.1, 21.684], [9.438, 7.603, 23.256], [7.76, 5.863, 18.46], [10.401, 4.085, 19.543], [3.038, 2.346, 23.69], [1.315, 9.309, 19.849], [6.286, 2.551, 16.507], [0.229, 9.355, 23.618], [3.804, 0.543, 17.77], [1.606, 9.351, 22.151], [0.195, 7.599, 21.673], [2.722, 0.603, 21.865], [3.039, 9.348, 23.676], [6.575, 2.449, 19.925], [10.385, 0.522, 19.565], [5.23, 4.065, 19.682], [6.047, 4.477, 17.803], [8.288, 5.858, 23.689], [9.441, 0.604, 23.259], [5.448, 0.61, 21.676], [1.602, 2.35, 22.164], [1.269, 5.862, 19.942], [5.477, 9.351, 23.623], [4.023, 2.39, 19.654], [6.854, 5.853, 22.16], [2.525, 2.28, 18.35], [7.969, 4.104, 21.881], [3.967, 5.635, 19.4], [3.039, 5.853, 23.687], [4.97, 7.562, 19.514], [6.856, 9.355, 22.159], [1.346, 2.313, 20.048], [8.893, 7.468, 18.067], [7.754, 9.233, 18.32], [6.569, 0.568, 18.096], [4.186, 7.598, 23.25], [1.601, 5.848, 22.163], [8.29, 9.354, 23.687], [2.369, 5.928, 17.981], [0.228, 5.855, 23.635], [6.854, 2.354, 22.166], [6.556, 9.382, 20.02], [10.077, 0.22, 13.848], [9.338, 2.288, 19.539], [2.071, 5.696, 16.018], [6.527, 5.742, 20.066], [7.166, 9.406, 16.311], [9.268, 9.304, 19.814], [1.708, 9.289, 16.212], [8.29, 2.353, 23.694], [5.477, 5.852, 23.627], [0.23, 2.35, 23.638], [2.718, 4.099, 21.878], [9.366, 6.33, 14.442], [10.027, 2.937, 15.21], [8.173, 9.284, 15.389], [0.166, 0.347, 15.886], [7.93, 9.708, 14.121], [9.437, 8.946, 15.825], [1.238, 0.745, 18.012], [9.556, 3.733, 14.228], [5.448, 3.482, 17.003], [2.811, 3.475, 14.847], [0.402, 5.421, 12.636], [0.502, 7.378, 15.542], [9.179, 2.262, 16.093], [4.883, 9.706, 14.409], [8.947, 10.223, 13.329], [5.362, 0.412, 16.039], [9.107, 0.381, 17.868], [6.409, 7.521, 18.179], [4.044, 3.42, 16.97], [0.87, 2.591, 15.344]]}, "structure_after_r2SCAN": {"cell_angstrom": [10.5, 10.5, 29.0], "elements": "Si Si O O O O O Si O O Si O O O Si O O O Si O O Si Si O O O O Si O O O O Si O Si O Si O Si O O O O O Si O Si Si Si O O Si Si O O O O O O Si O O O O O Si O Si Si O Si O O O O Hf O Hf Hf Hf O O O O O O Hf Hf Hf O O O Hf Hf Hf O O O O O Hf O O O O Hf Hf O O Hf O Hf O O O Hf Hf O O O Hf Hf O O Hf O Hf Hf O Hf O Hf O O O O O O O O O O O O O B B Y O O O O B Y O Y O O B Y O O O O", "tags": "00011101010000001100100100011011000111101101111110000000010110110001011022212212211211211212211211212222111122221212121212111122212211111111222211111111111111111111", "positions_angstrom": [[7.484, 8.54, 6.27], [7.099, 0.85, 6.258], [1.597, 6.34, 5.927], [5.254, 0.404, 12.084], [5.484, 4.817, 12.111], [8.379, 10.227, 11.784], [4.735, 9.194, 8.936], [1.819, 9.172, 11.639], [6.748, 2.186, 5.392], [9.924, 1.817, 11.256], [2.865, 2.581, 6.395], [6.34, 3.605, 7.502], [8.898, 7.745, 6.316], [1.711, 3.65, 5.958], [1.023, 4.974, 6.569], [5.766, 0.5, 7.158], [3.399, 3.294, 12.687], [8.157, 4.5, 12.274], [5.43, 6.338, 6.033], [4.28, 2.982, 5.755], [6.564, 2.556, 11.229], [6.027, 9.98, 8.408], [9.657, 0.68, 8.088], [1.069, 6.62, 17.505], [5.428, 6.012, 7.648], [2.886, 7.628, 7.884], [1.308, 4.886, 8.171], [3.908, 4.508, 11.792], [1.14, 6.41, 10.464], [9.919, 5.189, 6.377], [6.489, 0.38, 9.688], [1.445, 7.846, 12.572], [6.574, 5.019, 8.285], [10.076, 2.051, 8.883], [5.82, 3.424, 5.962], [1.722, 2.648, 10.265], [5.661, 1.264, 10.78], [4.035, 1.036, 14.392], [1.448, 6.306, 12.028], [6.456, 7.503, 5.604], [4.248, 1.674, 10.09], [10.166, 4.389, 10.035], [7.07, 8.876, 7.818], [2.952, 5.765, 12.214], [6.791, 4.164, 11.382], [6.754, 4.791, 9.874], [9.352, 4.632, 13.414], [4.132, -0.068, 13.163], [9.653, 0.218, 10.911], [3.097, 2.569, 7.994], [2.08, 8.963, 5.798], [1.762, 10.338, 6.629], [2.645, 7.499, 6.28], [8.332, 1.097, 7.278], [2.472, 10.2, 8.072], [7.482, 9.965, 5.458], [10.321, 6.966, 8.328], [2.64, 8.727, 10.32], [4.007, 6.961, 5.59], [0.416, 5.672, 9.264], [2.648, 10.243, 12.512], [2.395, 1.121, 5.874], [9.338, 10.254, 9.362], [3.755, 4.211, 10.177], [0.201, 0.15, 6.958], [9.241, 6.435, 7.207], [7.943, 5.784, 7.898], [0.121, 2.803, 10.152], [3.154, 8.936, 8.806], [0.473, 9.856, 11.175], [3.194, 2.784, 9.593], [5.884, 4.93, 5.306], [5.404, 3.228, 21.212], [5.406, 6.729, 21.205], [7.932, -0.265, 21.406], [10.357, 6.707, 19.129], [7.929, 6.733, 21.403], [4.148, -0.272, 22.789], [5.22, -0.269, 19.089], [9.397, 3.231, 22.801], [2.678, 6.726, 21.396], [3.637, 6.795, 17.495], [4.037, 8.546, 19.242], [0.157, -0.258, 21.207], [1.47, 3.146, 17.704], [9.239, 4.981, 19.435], [4.149, 3.227, 22.794], [8.136, 1.361, 17.364], [2.501, 8.491, 17.641], [5.438, 1.481, 23.169], [8.852, 3.333, 17.618], [0.153, 3.229, 21.218], [9.398, 6.732, 22.79], [7.802, 5.037, 17.974], [10.401, 3.237, 19.086], [2.998, 1.474, 23.223], [1.31, 8.46, 19.413], [6.302, 1.736, 16.124], [0.189, 8.483, 23.152], [3.878, -0.29, 17.332], [1.566, 8.479, 21.684], [0.156, 6.728, 21.207], [2.682, -0.268, 21.398], [2.999, 8.477, 23.21], [6.565, 1.604, 19.447], [10.405, -0.325, 19.095], [5.238, 3.22, 19.197], [6.136, 3.719, 17.345], [8.248, 4.987, 23.222], [9.401, -0.267, 22.792], [5.408, -0.261, 21.21], [1.562, 1.479, 21.697], [1.263, 5.003, 19.503], [5.437, 8.48, 23.156], [4.014, 1.525, 19.276], [6.814, 4.981, 21.694], [2.568, 1.443, 17.926], [7.929, 3.232, 21.415], [3.99, 4.814, 19.012], [2.999, 4.982, 23.22], [5.003, 6.734, 19.069], [6.816, 8.483, 21.693], [1.327, 1.448, 19.592], [8.971, 6.657, 17.548], [7.762, 8.376, 17.883], [6.642, -0.294, 17.664], [4.146, 6.726, 22.784], [1.561, 4.976, 21.697], [8.25, 8.482, 23.221], [2.414, 5.095, 17.618], [0.188, 4.984, 23.168], [6.814, 1.483, 21.699], [6.53, 8.502, 19.565], [9.885, -0.008, 13.573], [9.339, 1.415, 19.084], [2.098, 4.894, 15.665], [6.555, 4.872, 19.601], [7.162, 8.445, 15.889], [9.256, 8.47, 19.36], [1.673, 8.468, 15.817], [8.25, 1.481, 23.228], [5.437, 4.98, 23.161], [0.19, 1.478, 23.171], [2.678, 3.228, 21.412], [9.077, 5.48, 14.731], [10.14, 2.232, 14.856], [8.131, 8.684, 14.955], [0.231, -0.385, 15.467], [7.72, 9.537, 13.936], [9.429, 8.29, 15.121], [1.299, -0.099, 17.583], [9.838, 3.156, 13.891], [5.507, 2.702, 16.618], [2.801, 2.932, 14.618], [0.293, 5.468, 12.88], [0.409, 6.594, 15.278], [9.217, 1.6, 15.692], [4.643, 9.127, 13.937], [8.696, 10.109, 13.111], [5.483, -0.395, 15.578], [9.172, -0.471, 17.351], [6.459, 6.68, 17.754], [4.104, 2.685, 16.751], [0.958, 1.83, 15.064]]}, "run_times": ["melt and quench of 2 cells with the learned potential PET-MAD, 64 runs (164 atoms): 2,114 to 5,485 s each on 4 vCPUs (AMD EPYC, Intel Xeon).", "r²SCAN relaxation, 128 runs (164 atoms): 118 to 1,173 s each on 16 vCPUs (AMD EPYC, Intel Xeon).", "HSE06 single point, 4 runs (164 atoms): 602 to 1,145 s each on 16 vCPUs (Intel Xeon)."]}